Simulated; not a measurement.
{"title": "The residual resistivity of Mo3Si (A15) with a long-range order of 0.50", "composition, at.%": {"Si": 25.0, "Mo": 75.0}, "the perfect crystal": "Mo3Si (A15), Pm-3n (223)", "series": ["The residual resistivity of Mo3Si (A15) as it loses its order", "The residual resistivity of silicides with a long-range order of about 0.5"], "method": "The Kubo–Greenwood formula, summed by our own script on the levels and velocities of plane-wave PAW DFT in VASP 6.6.1, in r²SCAN, PBEsol and LDA, all on structures that PBEsol relaxed at 400 eV on 2×2×2 k-points. Each method has one self-consistent run on each cell, on 8 other inequivalent k-points, at 400 eV, with a Gaussian smearing of 0.1 eV and the PBE PAW datasets Si and Mo. The runs have no spin, and no moments were tried. A periodic cell conducts perfectly by itself, so each one's conductivity, as a mean over directions, was summed with an added scattering rate η of 0.1 to 0.5 eV (a Lorentzian's half width), and fitted to 1/(ρ + aη) + cη. The result is the cells' mean ρ, and the extrapolation is our own. The atoms are at rest, so it leaves out phonons, as well as grain boundaries, surfaces, spin–orbit coupling and localisation beyond the cell.", "structures found by": "Three supercells of different shapes each had 48 Si and 144 Mo sites. In each, 18 random atoms of each element swapped places. The long-range order is 1 less the shares of each element's sites that hold the other, so that 0 is random. Each cell was shaken and relaxed on the learned potential PET-MAD, and PBEsol then relaxed its atoms and its cell. The disorder is frozen in, and wasn't annealed. We didn't calculate whether the crystal would hold so much, or would hold it in this form, so a real film may instead have other defects, clusters or a second phase.", "our tests": "We compared about 680 of our results with about 3 defects for each 100 sites, in PBEsol, with the dilute limit by another method and program, which they needn't match exactly. In hosts with ample carriers, about 530 defects with no spin gave a median of 0.99 times that limit, with four fifths between 0.78 and 1.22 times, and all between 0.3 and 2.5. Another 70 weak scatterers, whose limit is under 5 µΩ·cm, gave 0.8 to 2.3 times, and 34 that were run with spin 0.2 to 1.9. In semimetals and other hosts with few carriers, 46 gave 0.1 to 3.3 times. That leaves out the cases that we call unresolved and ten whose guests lay in another place, and no larger amount was compared. The functionals share these errors, so their spread is no bound on them.", "lab check": "This method narrowly passed its lab check on crystals. r²SCAN (or PBEsol, for three with moments) was off by a factor of 1.32 on average, where our limit for passing is 1.35, against the measured residual resistivities of 21 crystals with 2 to 26% of vacancies or solutes. It gave 0.6 to 1.3 times the measured value, but 3.5 times for one nitride whose perfect crystal is unstable. It put in the right order all ten pairs that differ only in amount, and whose measured values differ by over 20%. None had interstitials or exchanged atoms, and none was of NiAl, TiN, Ru, Mo, Rh or Ir.", "results": {"r²SCAN": {"the residual resistivity, in µΩ·cm": 103, "the same from each cell alone, µΩ·cm": [99.3, 108, 102], "the same from η of 0.2 to 0.6 eV, µΩ·cm": 104, "the same for the perfect crystal, which should give zero, µΩ·cm": 2.9, "states at the Fermi level, per eV and atom": 0.59, "the perfect crystal's states there": 0.41, "energy over the perfect crystal, eV per atom": 0.248}, "PBEsol": {"the residual resistivity, in µΩ·cm": 101, "the same from each cell alone, µΩ·cm": [96.7, 106, 99.8], "the same from η of 0.2 to 0.6 eV, µΩ·cm": 101, "the same for the perfect crystal, which should give zero, µΩ·cm": 3.2, "states at the Fermi level, per eV and atom": 0.63, "the perfect crystal's states there": 0.43, "energy over the perfect crystal, eV per atom": 0.236}, "LDA": {"the residual resistivity, in µΩ·cm": 100, "the same from each cell alone, µΩ·cm": [95.9, 106, 99.1], "the same from η of 0.2 to 0.6 eV, µΩ·cm": 101, "the same for the perfect crystal, which should give zero, µΩ·cm": 3.2, "states at the Fermi level, per eV and atom": 0.64, "the perfect crystal's states there": 0.43, "energy over the perfect crystal, eV per atom": 0.24}}, "the methods' range, as % of their mean": 3, "each element's rough share of the states at the Fermi level within the atoms' spheres, in r²SCAN, %": {"Si": 3, "Mo": 97}, "the relaxed cells, in PBEsol": {"density, g/cm³": 8.99, "the perfect crystal's density, g/cm³": 9.2, "swelling over the perfect crystal with as many sites, % by volume (unsure by 0.5 points or more)": 2.4, "the largest principal strain of any cell against the perfect crystal, at equal volumes, % (unsure by up to 2 points)": 0.5, "rms move of the atoms from their sites, Å": 0.11, "shortest and typical distance from an atom of the first element to the nearest of the second, Å": {"Si–Si": [2.36, 2.7], "Si–Mo": [2.37, 2.64], "Mo–Mo": [2.39, 2.45]}}, "the first cell": {"vectors, Å": [[0.012, -9.832, -9.785], [0.005, -9.811, 9.764], [-14.603, 0.013, 0.005]], "atoms, Å": [["Si", -7.22, -12.37, 2.42], ["Si", -9.78, -9.83, -4.88], ["Si", -7.33, -7.37, 2.42], ["Si", -9.85, -7.36, 1.23], ["Si", -8.49, -10.19, 2.34], ["Si", -7.27, -7.36, 7.25], ["Si", -9.71, -9.78, 4.87], ["Si", -9.88, -17.35, -1.2], ["Si", -9.7, -4.88, -4.83], ["Si", -6.11, -4.92, -2.22], ["Si", -9.7, -4.87, 0.01], ["Si", -9.63, -12.39, -6.13], ["Si", -9.74, -4.94, 4.9], ["Si", -6.12, -14.5, -2.36], ["Si", -7.3, -7.43, -7.24], ["Si", -9.75, -9.85, -9.73], ["Si", -9.7, -7.2, -6.1], ["Si", -7.24, -15.98, 0.33], ["Si", -2.45, -12.26, 2.46], ["Si", -2.37, -7.42, -2.44], ["Si", -4.99, -7.71, -3.66], ["Si", -4.86, -9.86, -0.06], ["Si", -4.93, -7.62, 1.14], ["Si", -2.46, -7.36, 7.29], ["Si", -4.88, -9.71, 4.76], ["Si", -2.4, -12.24, 7.28], ["Si", -4.89, -14.72, 4.8], ["Si", -4.91, -11.89, 6.05], ["Si", -3.73, -4.97, -2.45], ["Si", -4.82, -4.93, 0.14], ["Si", -2.3, -3.66, 0.16], ["Si", -3.63, -4.79, 2.75], ["Si", -4.91, -14.76, -4.81], ["Si", -1.23, -9.87, -7.32], ["Si", -12.14, -7.28, -2.45], ["Si", -14.54, -9.81, -4.88], ["Si", -10.91, -9.64, -2.28], ["Si", -14.58, -9.78, -0.03], ["Si", -12.2, -7.34, 7.3], ["Si", -12.17, -12.22, 7.35], ["Si", -10.94, -4.72, -2.4], ["Si", -12.14, -12.26, -7.31], ["Si", -14.55, -4.89, -0.02], ["Si", -12.17, -12.18, -2.49], ["Si", -14.58, -14.69, -4.92], ["Si", -10.93, -14.43, -2.42], ["Si", -12.12, -7.42, -7.34], ["Si", -14.6, -0.01, -0.01], ["Mo", -9.65, -14.9, -0.13], ["Mo", -9.66, -12.36, 1.19], ["Mo", -9.66, -12.28, 3.64], ["Mo", -7.28, -11.08, 0.03], ["Mo", -7.31, -13.57, -0.02], ["Mo", -6.06, -14.76, 2.45], ["Mo", -8.5, -14.76, 2.49], ["Mo", -7.27, -7.29, -2.42], ["Mo", -9.77, -7.4, -3.69], ["Mo", -9.75, -7.26, -1.21], ["Mo", -7.28, -6.15, -4.89], ["Mo", -7.36, -8.63, -4.9], ["Mo", -6.1, -9.82, -2.43], ["Mo", -8.52, -9.79, -2.48], ["Mo", -9.69, -9.75, 0.05], ["Mo", -9.72, -7.31, 3.69], ["Mo", -7.25, -6.08, 0.09], ["Mo", -7.24, -8.59, -0.03], ["Mo", -6.12, -9.74, 2.41], ["Mo", -9.7, -7.34, 6.13], ["Mo", -7.29, -6.12, 4.84], ["Mo", -7.31, -8.58, 4.83], ["Mo", -6.08, -9.78, 7.24], ["Mo", -8.52, -9.73, 7.32], ["Mo", -7.23, -2.51, -2.48], ["Mo", -9.74, -12.23, 6.09], ["Mo", -9.74, -2.43, -1.2], ["Mo", -7.3, -11.01, 4.82], ["Mo", -7.27, -13.49, 4.87], ["Mo", -8.55, -4.87, -2.44], ["Mo", -7.33, -2.46, 2.46], ["Mo", -9.79, -2.45, 1.25], ["Mo", -7.35, -1.18, -0.04], ["Mo", -7.32, -3.63, 0.01], ["Mo", -6.05, -4.94, 2.44], ["Mo", -8.54, -4.97, 2.44], ["Mo", -7.36, -12.25, -2.44], ["Mo", -9.78, -12.32, -3.72], ["Mo", -9.77, -12.26, -1.23], ["Mo", -7.36, -11.07, -4.92], ["Mo", -7.32, -13.53, -4.9], ["Mo", -8.55, -14.85, -2.51], ["Mo", -9.65, -17.22, 1.26], ["Mo", -7.35, -18.39, -0.09], ["Mo", -6.06, -9.82, -7.38], ["Mo", -8.51, -9.8, -7.34], ["Mo", -4.92, -14.77, -0.05], ["Mo", -4.86, -12.24, 1.24], ["Mo", -4.89, -12.31, 3.69], ["Mo", -2.41, -11.05, 0.04], ["Mo", -2.44, -13.52, 0.03], ["Mo", -1.21, -14.75, 2.46], ["Mo", -3.6, -14.71, 2.45], ["Mo", -4.86, -9.9, -4.91], ["Mo", -4.78, -7.18, -1.28], ["Mo", -2.52, -6.15, -4.77], ["Mo", -2.37, -8.62, -4.84], ["Mo", -1.15, -9.81, -2.44], ["Mo", -3.63, -9.8, -2.44], ["Mo", -2.56, -7.23, 2.33], ["Mo", -4.89, -7.27, 3.56], ["Mo", -2.41, -6.05, -0.2], ["Mo", -2.45, -8.6, -0.05], ["Mo", -1.2, -9.79, 2.38], ["Mo", -3.65, -9.83, 2.41], ["Mo", -4.87, -7.35, 6.07], ["Mo", -4.89, -17.21, -1.25], ["Mo", -2.43, -6.1, 4.9], ["Mo", -2.46, -8.57, 4.84], ["Mo", -1.21, -9.81, 7.3], ["Mo", -3.65, -9.81, 7.2], ["Mo", -4.83, -2.58, -1.35], ["Mo", -2.47, -11.03, 4.86], ["Mo", -2.46, -13.48, 4.89], ["Mo", -1.26, -4.91, -2.39], ["Mo", -2.42, -2.44, 2.39], ["Mo", -4.87, -2.49, 1.17], ["Mo", -4.85, -12.36, -6.12], ["Mo", -2.4, -1.26, -0.12], ["Mo", -1.24, -4.88, 2.33], ["Mo", -2.41, -12.28, -2.43], ["Mo", -4.88, -12.35, -3.66], ["Mo", -4.85, -12.28, -1.22], ["Mo", -2.36, -11.05, -4.88], ["Mo", -2.4, -13.5, -4.88], ["Mo", -1.19, -14.77, -2.48], ["Mo", -3.68, -14.77, -2.48], ["Mo", -2.41, -7.44, -7.34], ["Mo", -4.86, -9.87, 9.7], ["Mo", -4.93, -17.2, 1.24], ["Mo", -4.87, -7.33, -6.05], ["Mo", -2.44, -15.98, -0.06], ["Mo", -2.41, -18.45, -0.1], ["Mo", -3.63, -9.84, -7.37], ["Mo", -12.14, -12.27, 2.4], ["Mo", -14.59, -14.74, -0.01], ["Mo", -0.01, -12.25, 1.22], ["Mo", -0.01, -12.29, 3.65], ["Mo", -12.14, -11.04, -0.03], ["Mo", -12.11, -13.51, -0.07], ["Mo", -10.95, -14.78, 2.47], ["Mo", -13.37, -14.79, 2.43], ["Mo", -14.55, -7.36, -3.66], ["Mo", -14.55, -7.34, -1.21], ["Mo", -12.09, -6.11, -4.9], ["Mo", -12.15, -8.59, -4.86], ["Mo", -13.31, -9.8, -2.46], ["Mo", -12.16, -7.31, 2.42], ["Mo", -0.04, -7.33, 1.2], ["Mo", -0.03, -7.28, 3.64], ["Mo", -12.13, -6.1, -0.01], ["Mo", -12.16, -8.58, -0.04], ["Mo", -10.88, -9.78, 2.48], ["Mo", -13.35, -9.76, 2.4], ["Mo", 0.0, -9.79, 4.83], ["Mo", 0.0, -7.33, 6.07], ["Mo", 0.01, -17.24, -1.27], ["Mo", -12.17, -6.13, 4.91], ["Mo", -12.13, -8.58, 4.91], ["Mo", -10.94, -9.79, 7.33], ["Mo", -13.38, -9.8, 7.35], ["Mo", -0.01, -4.95, -4.85], ["Mo", -14.57, -12.25, 6.06], ["Mo", 0.0, -2.46, -1.26], ["Mo", -12.12, -11.02, 4.9], ["Mo", -12.12, -13.46, 4.93], ["Mo", -13.33, -4.9, -2.42], ["Mo", -14.53, -2.4, 1.2], ["Mo", -14.55, -12.24, -6.09], ["Mo", -12.17, -1.21, 0.02], ["Mo", -12.15, -3.65, 0.01], ["Mo", -10.95, -4.84, 2.46], ["Mo", -13.41, -4.83, 2.43], ["Mo", -14.53, -12.28, -3.67], ["Mo", -14.53, -12.23, -1.21], ["Mo", -12.15, -11.03, -4.92], ["Mo", -12.11, -13.51, -4.91], ["Mo", -13.33, -14.74, -2.48], ["Mo", -14.59, -17.27, 1.2], ["Mo", -14.56, -7.42, -6.11], ["Mo", -12.14, -15.96, -0.03], ["Mo", -12.13, -18.41, -0.03], ["Mo", -10.98, -9.84, -7.33], ["Mo", -13.42, -9.83, -7.35]]}, "run_times": ["relaxations with the learned potential PET-MAD, and not DFT, 4 runs (192 atoms): 28 to 1,698 s each on 4 vCPUs (Intel Xeon).", "PBEsol relaxation, in VASP, 5 runs (192 atoms): 660 to 3,965 s each on 32 vCPUs (AMD EPYC, Intel Xeon).", "r²SCAN single point with optical matrix elements, in VASP, 6 runs (192 atoms): 1,639 to 3,342 s each on 32 vCPUs (AMD EPYC, Intel Xeon).", "PBEsol single point with optical matrix elements, in VASP, 6 runs (192 atoms): 1,193 to 1,979 s each on 32 vCPUs (AMD EPYC, Intel Xeon).", "LDA single point with optical matrix elements, in VASP, 6 runs (192 atoms): 816 to 2,247 s each on 32 vCPUs (AMD EPYC, Intel Xeon)."]}